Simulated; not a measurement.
{"series": "Single impacts of F at 5 eV on a monolayer of WS₂, along the normal", "what_changes": "the aim", "about": "These values are gathered from the members' own records, and the series may have further members that aren't given here. A pair of members is compared in the methods that have both. The methods disagree on it if two put it in opposite orders, each by more than any stated margin, and it's otherwise too close to tell if one is within that margin. Signs are counted likewise. A percentage is null where the mean size is within the margin. Agreement between methods doesn't show that they're right.", "quantities": [{"quantity": "the share of its energy that the projectile takes away, in %", "methods_and_checks": ["Each value is from one trajectory of a neutral atom into a slab at rest, by Born–Oppenheimer dynamics in VASP in the functional that is named. It hasn't been checked against measurements. The periodic cells are small, which can change what leaves and the damage. Such cells were tested against much larger ones with Ar, on a learned potential. Where either cell lost an atom off its top, both lost as many in about 70%. The counts of broken bonds differed by 28% of their mean. Bonds are judged by distance."], "members": [{"member": "a point 0.1 Å from the highest W atom", "note": "In r²SCAN: The F stays, and once relaxed lies 1.8 Å above the host's top, bonded to 1 S (1.90 Å). Nothing leaves within 702 fs. Once relaxed, the slab's remaining atoms are within 0.1 Å of their places, and no bond between them is broken or new. Its own record lists a doubt.", "r²SCAN": 0.0}, {"member": "point 1 of an evenly scattered sequence", "note": "In r²SCAN: The F is reflected, and keeps 0.56 eV (11.1% of its energy). Nothing else leaves within 593 fs. No bond is left broken or new. Its own record lists a doubt.", "r²SCAN": 11.1}]}, {"quantity": "the projectile's greatest depth beneath the host's highest atom, in Å", "methods_and_checks": ["Each value is from one trajectory of a neutral atom into a slab at rest, by Born–Oppenheimer dynamics in VASP in the functional that is named. It hasn't been checked against measurements."], "members": [{"member": "a point 0.1 Å from the highest W atom", "note": "Its own record lists a doubt.", "r²SCAN": -0.32}, {"member": "point 1 of an evenly scattered sequence", "note": "Its own record lists a doubt.", "r²SCAN": -1.06}]}, {"quantity": "the greatest kinetic energy of any of the slab's atoms, in eV", "methods_and_checks": ["Each value is from one trajectory of a neutral atom into a slab at rest, by Born–Oppenheimer dynamics in VASP in the functional that is named. It hasn't been checked against measurements."], "members": [{"member": "a point 0.1 Å from the highest W atom", "note": "Its own record lists a doubt.", "r²SCAN": 2.43}, {"member": "point 1 of an evenly scattered sequence", "note": "Its own record lists a doubt.", "r²SCAN": 3.62}]}, {"quantity": "the potential energy at the step with the greatest force on the projectile, in eV", "methods_and_checks": ["Single points in VASP on structures from one r²SCAN trajectory for each member, counted from the slab at rest and the projectile far away. All the methods share those structures, and what an impact leaves is partly chance, so their agreement doesn't make a jump between members a trend. No such energy has been checked against a measurement."], "members": [{"member": "a point 0.1 Å from the highest W atom", "note": "Its own record lists a doubt.", "r²SCAN": 3.54, "r²SCAN+rVV10": 3.45, "PBEsol": 2.76, "RPBE": 3.75}, {"member": "point 1 of an evenly scattered sequence", "note": "Its own record lists a doubt.", "r²SCAN": 2.33, "r²SCAN+rVV10": 2.25, "PBEsol": 1.74, "RPBE": 2.79}], "agreement": {"margin": 0.2, "all methods": {"on_each_member's_sign": {"agree": 2, "disagree": 0}, "on_each_pair's_order": {"agree": 1, "disagree": 0}}, "r²SCAN+rVV10 against r²SCAN": {"on_each_member's_sign": {"agree": 2, "disagree": 0}, "on_each_pair's_order": {"agree": 1, "disagree": 0}, "mean_difference": -0.085, "mean_absolute_difference_as_percent_of_the_mean_size": 2.9, "mean_absolute_difference_in_changes_between_members_as_percent_of_their_mean_size": 0.8}, "PBEsol against r²SCAN": {"on_each_member's_sign": {"agree": 2, "disagree": 0}, "on_each_pair's_order": {"agree": 1, "disagree": 0}, "mean_difference": -0.685, "mean_absolute_difference_as_percent_of_the_mean_size": 23.3, "mean_absolute_difference_in_changes_between_members_as_percent_of_their_mean_size": 15.7}, "RPBE against r²SCAN": {"on_each_member's_sign": {"agree": 2, "disagree": 0}, "on_each_pair's_order": {"agree": 1, "disagree": 0}, "mean_difference": 0.335, "mean_absolute_difference_as_percent_of_the_mean_size": 11.4, "mean_absolute_difference_in_changes_between_members_as_percent_of_their_mean_size": 20.7}}}]}